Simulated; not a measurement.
{"formula": "Ag2InAlSe4", "space_group": "I-4", "property": "point defect", "of": {"defect": "Ag vacancy", "site": ["Ag", "2c", 0, 0.5, 0.25]}, "method": {"name": "DD-RSH-CAM supercell at one k-point, with the atoms held where r²SCAN+rVV10 left them after a search in PBEsol, and corrected for its size", "program": "VASP 6.6.1, with our DFT code for the band gap and the permittivities, and pydefect 0.10.1 for the correction", "known_error": "This sort of defect wasn't checked systematically, but donors' levels deeper than 0.1 eV were 0.4 eV from measured ones on average, and anion vacancies' 0.2 eV."}, "notes": ["Charges from +1 to −1 were calculated, in a supercell of 48 atoms whose images lie 11.1 Å apart. There, at one mean-value k-point, away from Γ, VASP relaxed seven defect structures with PBEsol, and then, with r²SCAN+rVV10, the best at each charge that the defect held. A relaxation stops, often at its first step in the second functional, once it is predicted to gain under 4 meV more in the first or 8 meV in the second, and that gain is counted. One that runs out of steps may have up to 50 meV left. The size correction (after Kumagai and Oba) uses a static permittivity of 9.6 to 9.7 by axis. Of two sites it is on the one that is lowest at a charge of −1, by 0.06 eV in PBEsol. Its other charges were started only there, and on another site its levels may differ.", "A shallow level's depth isn't the hybrid's own, since the model takes its mass and permittivity from the study in r²SCAN.", "The remaining notes are on the crystal's structure and ground state.", "r²SCAN+rVV10 puts Cu's and Ag's filled d levels too high, so such a compound's gap is typically 0.6 to 1.1 eV too narrow, and can close."], "caution": "Some of these results are doubtful; see the notes after them.", "values": {"host_band_gap_eV": 2.1, "stable_charges": [0, -1], "transition_levels": [{"charges": "0/-1", "above_valence_band_eV": 0.09, "below_conduction_band_eV": 2.01, "kind": "shallow acceptor"}]}, "structure": {"cell": {"a": 6.051, "c": 11.316}, "sites": [["Ag", "2a", 0, 0, 0], ["Ag", "2c", 0, 0.5, 0.25], ["In", "2b", 0, 0, 0.5], ["Al", "2d", 0, 0.5, 0.75], ["Se", "8g", 0.2292, 0.2652, 0.632]], "relaxed_in": "r²SCAN+rVV10", "starting_structure": "a calculated one from the Materials Project"}, "ground_state": {"method": "r²SCAN+rVV10", "program": "our DFT code", "energy_above_hull_meV_per_atom": 1, "magnetic_order": "none"}, "notes_on_the_results": {"notes": ["VASP then ran DD-RSH-CAM on two of the defect's structures and on the perfect cell, with the atoms held. Those are the states that were stable in r²SCAN or might become so, and the hybrid hasn't tested any other charge. The valence-band top is the perfect cell's highest level, moved by r²SCAN's step from its k-point to the true top, and the gap of 2.1 eV is DD-RSH-CAM's by our DFT code. DD-RSH-CAM's share of exact exchange falls from 100% at short range to 14% at long range, which is the inverse of the crystal's electronic permittivity, and is half way between at 0.4 Å.", "As the Fermi level rises through the gap, the defect's charge goes from 0 to −1. (0/−1) is shallow: no deeper state of its hole was found, and a hydrogen-like model with a calculated band mass of 0.61 free-electron masses binds it by roughly 0.09 eV. No positive state was found to be stable in the gap.", "Counting from the valence-band top, the study from r²SCAN+rVV10's energies, in HSE06's gap of 1.6 eV, has (0/−1) shallow, about 0.09 eV from the valence-band top by a hydrogen-like model.", "At a charge of −1, its 4 nearest Se (at first 2.65 Å away) move about 0.2 Å inwards.", "In DD-RSH-CAM some of the charge is in a band at a charge of 0, so that state is left out.", "These further numbers aren't settled. A state at a charge of 0 isn't counted, since some of the charge is in a band. If it is counted, then by DD-RSH-CAM's own states, at 0 and −1, (0/−1) lies 0.22 eV above the valence-band top. The energy of so spread a hole depends on the cell. At its one k-point, the perfect crystal's highest filled level lies 0.15 eV below the valence-band top, and the hole gains up to 0.24 eV by exchange with itself."]}, "run_times": {"this_property": ["Our DFT code, r²SCAN DFPT permittivity and Born charges with their ground state (8 atoms, 5×5×5 k-mesh, 8×8×8 k-mesh for the density and further k-points of its own for the field's response): 79 s on 16 vCPUs (AMD EPYC).", "Our DFT code, RPA@r²SCAN dielectric matrix at one q-point with its ground state (8 atoms, 4 k-points, 864 empty bands, 150 eV screening cutoff): 24 s on 16 vCPUs (AMD EPYC).", "Our DFT code, DD-RSH-CAM single point (8 atoms, 75 k-points): 62 s on 16 vCPUs (AMD EPYC).", "Our DFT code, DD-RSH-CAM's screened stand-in single point with band energies (8 atoms, 75 k-points, bands at 2 k-points): 95 s on 16 vCPUs (AMD EPYC).", "Our DFT code, r²SCAN single point, 2 runs (8 atoms): 12 s (200 k-points) and 14 s (4×4×4 k-mesh) on 4 vCPUs.", "Our DFT code, r²SCAN single point with band energies, 3 runs (8 atoms): from 7 s (5×5×5 k-mesh, bands at 4 k-points) to 13 s (4×4×4 k-mesh, bands at 3 k-points) on 4 vCPUs, summing to 31 s.", "Our DFT code, HSE06 single point with band energies (8 atoms, 75 k-points, bands at 2 k-points): 43 s on 16 vCPUs (AMD EPYC).", "Our DFT code, r²SCAN DFPT Γ-point phonons, permittivity and Born charges with their ground state (8 atoms, 5×5×5 k-mesh, 8×8×8 k-mesh for the density and further k-points of its own for the field's response): 3.4 min on 4 vCPUs (AMD EPYC).", "pydefect, finite-size charge corrections, 7 runs: 2 to 3 s each on 4 vCPUs, summing to 15 s.", "Its runs, timed or not, include those on the perfect crystal, and the semilocal search for the defect's structures."]}}